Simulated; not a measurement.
{"material": "TaB on β-Ga₂O₃(010)", "family": "contacts to zinc oxide and gallium oxide", "design": {"semiconductor": "beta-Ga2O3", "face": "(010)", "contact": "TaB"}, "name": "TaB on β-Ga₂O₃(010)", "semiconductor": "beta-Ga2O3", "semiconductor_face": "(010)", "contact": "TaB", "contact_structure": "relaxed from COD 2310099", "contact_space_group": "Cmcm", "spin": "none, so any magnetic order is left out", "terminating_element": null, "segregated_element": null, "method": "Periodic cells of alternating semiconductor and contact, each with two interfaces and its own orientation of the contact, which takes the strain. The learned potential PET-MAD chose each cell's endings and arrangement. The DFT code then relaxed all but the semiconductor's middle in r²SCAN (PAW, 480 eV). A barrier joins r²SCAN's Fermi level to the bulk's HSE06 band edges through the electrostatic potential in that middle. It and the interface energy are means of the cell's two interfaces. The interface energy is against the bulk semiconductor and the strained contact, whose strain energy is the learned potential's, at the chemical potentials given, which are in the middle of any range that is left free, and against the pure element for any added atoms. That with no reservoir has each cell at the potentials that favour it least, of those that the two crystals allow. A relaxation has settled once its forces are under 0.12 eV/Å and the next step promises under 0.03 eV, or once they are under 0.35 eV/Å and two steps have gained under 0.03 eV.", "check_against_measurements": {"summary": "This method failed its comparison with measurements on such contacts. Against published electron barriers of 28 contacts on ZnO and β-Ga₂O₃, it was 0.57 eV off (root mean square), and 0.28 eV too low on average. The difference between two contacts was 0.75 eV off, which is worse than the 0.25 eV of predicting none, as it makes barriers vary with the metal far more than measured ones do. Compounds and interface energies are unchecked. That comparison came before the search was made to favour stoichiometric faces, and a rerun of most of its cases was still worse than predicting none. The calculated gaps of ZnO and β-Ga₂O₃ are only 2.50 and 4.19 eV, against a measured 3.35 (as quoted in Allen's thesis, University of Canterbury, 2008) and 4.88 (as quoted by Mock et al., Physical Review B 96, 245205, 2017), so hole barriers are probably too low. So these values are this method's, and aren't known to be a real contact's.", "properties": {}}, "notes": ["every interface is clean and at 0 K; the search lets the outer 3 to 4 Å of each crystal mix, which for a reactive metal can take up most or all of the contact, as that may be only 11 Å thick", "the search is short and can miss the lowest arrangement, and the barriers have no image lowering or band bending", "the k-mesh is shifted to leave out the zone's centre, so states at a band's very edge aren't sampled; a negative barrier means that the Fermi level lies in the band, and its size is rough", "in choosing the cells, any more or less O than a stoichiometric face has was priced at whichever end of the semiconductor's range of chemical potentials favours it least"], "caution": "Some of these results are doubtful; see the notes after them.", "electron_barrier_eV": 0.04, "hole_barrier_eV": 4.14, "hse06_band_gap_eV": 4.19, "interface_energy_J_per_m2": 1.45, "interface_energy_with_no_reservoir_J_per_m2": 2.83, "values_are": "means over the cells", "cells_without_a_result": 0, "barrier_standard_error_eV": 0.19, "barrier_standard_error_is": "from the 0.27 eV by which such a contact's cells usually scatter", "chemical_potentials_against_the_elements_eV": {"Ga": -2.61, "O": -1.74, "Ta": -0.88, "B": -0.88}, "cells": [{"contact_face": "(021)", "contact_strains_percent": [5.2, -6.7], "area_angstrom2": 69.1, "formula": "B40Ga62O96Ta48", "electron_barrier_eV": 0.01, "hole_barrier_eV": 4.18, "interface_energy_J_per_m2": 1.33, "k_mesh": [6, 2, 1], "largest_force_eV_per_angstrom": 0.078, "relaxation_settled": true, "thickest_mixed_layer_angstrom": 0.0, "contact_atoms": 88, "contact_atoms_over_3.6_angstrom_from_the_semiconductors": 58, "structure_from_the_learned_potential": {"lattice_angstrom": [[5.808, 0.0, 0.0], [2.884, 11.902, 0.0], [-0.321, -4.085, 39.512]], "species": ["Ta", "Ta", "Ta", "Ta", "Ta", "Ta", "Ta", "Ta", "B", "B", "B", "B", "B", "B", "B", "B", "Ta", "Ta", "Ta", "Ta", "Ta", "Ta", "Ta", "Ta", "O", "O", "O", "O", "O", "O", "Ga", "Ga", "Ga", "O", "Ga", "O", "Ga", "Ga", "O", "O", "O", "O", "Ga", "O", "O", "O", "Ga", "O", "Ga", "O", "O", "Ga", "Ga", "Ga", "Ga", "Ga", "Ga", "O", "O", "O", "O", "O", "O", "Ga", "Ga", "Ga", "Ga", "O", "O", "O", "O", "O", "O", "Ga", "Ga", "Ga", "Ga", "O", "O", "O", "O", "O", "O", "Ga", "Ga", "Ga", "Ga", "O", "O", "O", "O", "O", "O", "Ga", "Ga", "Ga", "Ga", "O", "O", "O", "O", "O", "O", "Ga", "Ga", "Ga", "Ga", "O", "O", "O", "O", "O", "O", "Ga", "Ga", "Ga", "Ga", "O", "O", "O", "O", "O", "O", "Ga", "Ga", "Ga", "Ga", "O", "O", "O", "O", "O", "O", "Ga", "Ga", "Ga", "Ga", "O", "O", "O", "O", "O", "O", "Ga", "Ga", "O", "Ga", "Ga", "O", "O", "O", "O", "O", "Ga", "Ga", "O", "O", "O", "O", "Ga", "O", "Ga", "O", "Ga", "O", "O", "O", "Ga", "O", "Ga", "Ga", "O", "O", "Ga", "Ga", "Ga", "O", "O", "O", "O", "O", "O", "Ta", "Ta", "Ta", "Ta", "Ta", "Ta", "Ta", "Ta", "B", "B", "B", "B", "B", "B", "B", "B", "Ta", "Ta", "Ta", "Ta", "Ta", "Ta", "Ta", "Ta", "B", "B", "B", "B", "B", "B", "B", "B", "Ta", "Ta", "Ta", "Ta", "Ta", "Ta", "Ta", "Ta", "B", "B", "B", "B", "B", "B", "B", "B", "Ta", "Ta", "Ta", "Ta", "Ta", "Ta", "Ta", "Ta", "B", "B", "B", "B", "B", "B", "B", "B"], "cartesian_positions_angstrom": [[6.358, 5.332, -15.281], [1.3, 2.355, -15.279], [4.909, 11.288, -15.254], [5.612, 8.326, -15.242], [4.29, 3.149, -15.056], [5.032, 0.183, -15.004], [3.549, 6.159, -15.0], [2.832, 9.118, -14.948], [7.375, 7.186, -14.238], [2.365, 4.251, -14.203], [3.106, 1.264, -14.177], [6.692, 10.192, -14.131], [6.366, 3.741, -13.612], [1.357, 0.813, -13.585], [5.702, 6.724, -13.573], [4.914, 9.721, -13.511], [4.536, 4.789, -12.773], [5.225, 1.87, -12.698], [3.098, 10.877, -12.608], [3.857, 7.797, -12.521], [2.368, 2.762, -12.484], [6.708, 8.527, -12.456], [5.902, 11.608, -12.45], [1.643, 5.576, -12.37], [4.181, 3.139, -11.523], [2.187, 7.274, -11.382], [1.924, 4.216, -10.872], [4.422, 0.191, -10.814], [4.413, 11.497, -10.833], [5.135, 7.971, -10.787], [1.174, 1.615, -10.546], [7.402, 10.075, -10.446], [4.641, 5.941, -10.466], [2.657, 2.06, -9.185], [4.258, 1.125, -9.168], [3.195, 5.948, -9.177], [4.396, 10.751, -9.128], [2.702, 4.107, -9.112], [5.947, 6.017, -9.103], [6.034, 9.86, -9.05], [5.92, 1.871, -9.056], [2.779, 9.93, -9.019], [5.781, 7.907, -8.941], [4.119, 3.912, -7.69], [4.287, 0.074, -7.637], [4.413, 11.827, -7.633], [2.95, 7.007, -7.683], [1.476, 3.887, -7.656], [5.69, 4.866, -7.662], [7.195, 8.022, -7.624], [4.507, 7.999, -7.565], [1.337, 1.86, -7.54], [7.378, 10.054, -7.487], [4.377, 10.826, -6.063], [4.333, 1.082, -6.072], [2.986, 4.076, -6.057], [5.72, 7.81, -6.014], [2.772, 9.946, -6.046], [5.94, 1.962, -6.075], [5.957, 9.828, -6.09], [2.745, 2.074, -6.115], [2.852, 6.006, -6.127], [5.812, 5.882, -6.121], [5.802, 4.873, -4.557], [2.89, 7.029, -4.557], [7.328, 10.013, -4.557], [1.364, 1.888, -4.557], [4.192, 3.996, -4.557], [4.5, 7.906, -4.557], [1.58, 3.888, -4.557], [7.111, 8.013, -4.557], [4.309, 0.045, -4.557], [4.382, 11.857, -4.557], [4.339, 10.824, -3.038], [4.352, 1.078, -3.038], [2.982, 4.062, -3.038], [5.709, 7.839, -3.038], [2.729, 9.947, -3.038], [5.962, 1.955, -3.038], [5.926, 9.839, -3.038], [2.766, 2.062, -3.038], [2.847, 5.996, -3.038], [5.844, 5.906, -3.038], [5.802, 4.873, -1.519], [2.89, 7.029, -1.519], [7.328, 10.013, -1.519], [1.364, 1.888, -1.519], [4.192, 3.996, -1.519], [4.5, 7.906, -1.519], [1.58, 3.888, -1.519], [7.111, 8.013, -1.519], [4.309, 0.045, -1.519], [4.382, 11.857, -1.519], [4.339, 10.824, 0.0], [4.352, 1.078, 0.0], [2.982, 4.062, 0.0], [5.709, 7.839, 0.0], [2.729, 9.947, 0.0], [5.962, 1.955, 0.0], [5.926, 9.839, 0.0], [2.766, 2.062, 0.0], [2.847, 5.996, 0.0], [5.844, 5.906, 0.0], [5.802, 4.873, 1.519], [2.89, 7.029, 1.519], [7.328, 10.013, 1.519], [1.364, 1.888, 1.519], [4.192, 3.996, 1.519], [4.5, 7.906, 1.519], [1.58, 3.888, 1.519], [7.111, 8.013, 1.519], [4.309, 0.045, 1.519], [4.382, 11.857, 1.519], [4.339, 10.824, 3.038], [4.352, 1.078, 3.038], [2.982, 4.062, 3.038], [5.709, 7.839, 3.038], [2.729, 9.947, 3.038], [5.962, 1.955, 3.038], [5.926, 9.839, 3.038], [2.766, 2.062, 3.038], [2.847, 5.996, 3.038], [5.844, 5.906, 3.038], [5.802, 4.873, 4.557], [2.89, 7.029, 4.557], [7.328, 10.013, 4.557], [1.364, 1.888, 4.557], [4.192, 3.996, 4.557], [4.5, 7.906, 4.557], [1.58, 3.888, 4.557], [7.111, 8.013, 4.557], [4.309, 0.045, 4.557], [4.382, 11.857, 4.557], [4.342, 10.854, 6.094], [4.353, 1.072, 6.08], [2.988, 4.058, 6.04], [5.705, 7.828, 6.025], [2.742, 9.948, 6.086], [5.962, 1.96, 6.11], [5.923, 9.854, 6.111], [2.765, 2.055, 6.126], [2.829, 5.986, 6.086], [5.858, 5.896, 6.098], [7.32, 10.035, 7.538], [1.362, 1.884, 7.603], [4.464, 7.891, 7.544], [2.852, 7.026, 7.586], [5.818, 4.859, 7.606], [7.082, 8.023, 7.602], [4.206, 3.993, 7.586], [1.6, 3.875, 7.643], [4.353, 0.065, 7.647], [4.379, 11.856, 7.669], [5.66, 7.796, 8.988], [3.008, 4.093, 9.053], [2.723, 9.85, 9.093], [2.822, 6.027, 9.156], [5.867, 5.878, 9.161], [5.838, 9.824, 9.148], [4.46, 1.084, 9.187], [2.868, 2.065, 9.189], [4.278, 10.842, 9.215], [6.028, 2.046, 9.228], [7.25, 9.942, 10.463], [4.455, 7.914, 10.533], [4.23, 4.085, 10.577], [7.006, 7.992, 10.573], [1.638, 1.847, 10.642], [7.084, 11.832, 10.627], [2.834, 7.102, 10.649], [5.892, 4.826, 10.689], [1.148, 0.006, 10.707], [1.687, 3.895, 10.712], [5.634, 7.77, 11.959], [8.39, 11.906, 11.988], [3.169, 4.341, 12.066], [7.903, 9.885, 12.312], [5.732, 5.757, 12.338], [2.818, 6.366, 12.36], [2.425, 1.743, 12.399], [5.035, 10.582, 12.903], [5.976, 2.811, 13.046], [2.699, 0.378, 13.892], [7.135, 6.245, 13.971], [6.324, 9.328, 13.972], [1.98, 3.191, 14.006], [3.371, 10.055, 14.043], [4.129, 6.979, 14.13], [4.932, 4.084, 14.223], [5.615, 1.167, 14.293], [2.304, 8.129, 15.034], [7.329, 11.128, 15.092], [2.988, 5.138, 15.107], [3.787, 2.21, 15.135], [6.334, 7.66, 15.65], [1.233, 4.687, 15.698], [1.972, 1.699, 15.724], [5.654, 10.665, 15.758], [4.392, 8.734, 16.47], [3.676, 11.694, 16.52], [5.118, 5.768, 16.528], [5.86, 2.804, 16.579], [7.419, 9.526, 16.763], [2.315, 6.566, 16.777], [3.041, 3.595, 16.801], [3.79, 0.619, 16.802], [6.196, 7.634, 17.567], [1.123, 4.672, 17.604], [5.483, 10.593, 17.581], [1.853, 1.673, 17.604], [4.44, 7.162, 18.275], [5.163, 4.193, 18.31], [3.714, 10.119, 18.273], [5.904, 1.198, 18.299], [2.528, 8.223, 19.121], [3.251, 5.256, 19.134], [7.609, 11.195, 19.123], [3.986, 2.278, 19.139], [6.255, 6.063, 19.338], [1.179, 3.085, 19.352], [5.532, 9.025, 19.321], [1.917, 0.097, 19.332], [4.34, 7.124, 20.159], [5.069, 4.156, 20.174], [3.616, 10.093, 20.154], [5.806, 1.173, 20.166], [2.561, 6.644, 20.876], [3.285, 3.675, 20.88], [7.64, 9.612, 20.86], [4.02, 0.693, 20.867], [6.456, 7.705, 21.697], [1.371, 4.743, 21.713], [5.724, 10.684, 21.682], [2.103, 1.77, 21.702], [4.374, 5.546, 21.913], [5.102, 2.573, 21.91], [3.652, 8.513, 21.899], [2.918, 11.491, 21.894], [2.461, 6.606, 22.76], [3.188, 3.649, 22.761], [7.547, 9.576, 22.726], [3.924, 0.668, 22.734], [6.512, 6.134, 23.469], [1.418, 3.175, 23.452], [5.78, 9.098, 23.431], [2.164, 0.192, 23.429]]}, "structure_relaxed_in_r2scan": {"lattice_angstrom": [[5.808, 0.0, 0.0], [2.884, 11.902, 0.0], [-0.353, -4.083, 39.538]], "species": ["Ta", "Ta", "Ta", "Ta", "Ta", "Ta", "Ta", "Ta", "B", "B", "B", "B", "B", "B", "B", "B", "Ta", "Ta", "Ta", "Ta", "Ta", "Ta", "Ta", "Ta", "O", "O", "O", "O", "O", "O", "Ga", "Ga", "Ga", "O", "Ga", "O", "Ga", "Ga", "O", "O", "O", "O", "Ga", "O", "O", "O", "Ga", "O", "Ga", "O", "O", "Ga", "Ga", "Ga", "Ga", "Ga", "Ga", "O", "O", "O", "O", "O", "O", "Ga", "Ga", "Ga", "Ga", "O", "O", "O", "O", "O", "O", "Ga", "Ga", "Ga", "Ga", "O", "O", "O", "O", "O", "O", "Ga", "Ga", "Ga", "Ga", "O", "O", "O", "O", "O", "O", "Ga", "Ga", "Ga", "Ga", "O", "O", "O", "O", "O", "O", "Ga", "Ga", "Ga", "Ga", "O", "O", "O", "O", "O", "O", "Ga", "Ga", "Ga", "Ga", "O", "O", "O", "O", "O", "O", "Ga", "Ga", "Ga", "Ga", "O", "O", "O", "O", "O", "O", "Ga", "Ga", "Ga", "Ga", "O", "O", "O", "O", "O", "O", "Ga", "Ga", "O", "Ga", "Ga", "O", "O", "O", "O", "O", "Ga", "Ga", "O", "O", "O", "O", "Ga", "O", "Ga", "O", "Ga", "O", "O", "O", "Ga", "O", "Ga", "Ga", "O", "O", "Ga", "Ga", "Ga", "O", "O", "O", "O", "O", "O", "Ta", "Ta", "Ta", "Ta", "Ta", "Ta", "Ta", "Ta", "B", "B", "B", "B", "B", "B", "B", "B", "Ta", "Ta", "Ta", "Ta", "Ta", "Ta", "Ta", "Ta", "B", "B", "B", "B", "B", "B", "B", "B", "Ta", "Ta", "Ta", "Ta", "Ta", "Ta", "Ta", "Ta", "B", "B", "B", "B", "B", "B", "B", "B", "Ta", "Ta", "Ta", "Ta", "Ta", "Ta", "Ta", "Ta", "B", "B", "B", "B", "B", "B", "B", "B"], "cartesian_positions_angstrom": [[6.389, 5.32, -15.262], [1.316, 2.343, -15.276], [4.93, 11.274, -15.253], [5.65, 8.314, -15.228], [4.311, 3.149, -15.052], [5.044, 0.18, -15.021], [3.586, 6.158, -14.997], [2.85, 9.125, -14.978], [7.449, 7.199, -14.213], [2.385, 4.238, -14.218], [3.109, 1.251, -14.19], [6.744, 10.197, -14.147], [6.38, 3.708, -13.62], [1.342, 0.801, -13.56], [5.69, 6.688, -13.539], [4.878, 9.692, -13.504], [4.581, 4.693, -12.732], [5.186, 1.825, -12.71], [3.101, 10.826, -12.664], [3.773, 7.757, -12.588], [2.372, 2.75, -12.493], [6.701, 8.528, -12.461], [5.902, 11.59, -12.458], [1.671, 5.573, -12.399], [4.171, 3.048, -11.451], [2.133, 7.254, -11.338], [1.929, 4.22, -10.856], [4.37, 0.172, -10.77], [4.386, 11.507, -10.819], [5.077, 7.924, -10.764], [1.166, 1.605, -10.54], [7.431, 10.081, -10.471], [4.656, 5.971, -10.497], [2.645, 2.07, -9.12], [4.24, 1.137, -9.175], [3.202, 5.95, -9.143], [4.397, 10.739, -9.143], [2.707, 4.123, -9.134], [5.949, 6.034, -9.075], [6.025, 9.847, -9.017], [5.898, 1.881, -9.035], [2.783, 9.917, -8.995], [5.757, 7.915, -8.955], [4.133, 3.919, -7.658], [4.281, 0.072, -7.628], [4.399, 11.828, -7.634], [2.936, 7.008, -7.682], [1.493, 3.905, -7.623], [5.697, 4.885, -7.667], [7.172, 8.018, -7.57], [4.498, 7.996, -7.541], [1.331, 1.87, -7.56], [7.375, 10.051, -7.506], [4.373, 10.832, -6.084], [4.333, 1.08, -6.09], [2.986, 4.078, -6.093], [5.723, 7.814, -6.043], [2.759, 9.97, -6.031], [5.95, 1.942, -6.058], [5.955, 9.842, -6.054], [2.742, 2.068, -6.081], [2.849, 6.008, -6.105], [5.807, 5.886, -6.096], [5.802, 4.873, -4.557], [2.89, 7.029, -4.557], [7.328, 10.013, -4.557], [1.364, 1.888, -4.557], [4.192, 3.996, -4.557], [4.5, 7.906, -4.557], [1.58, 3.888, -4.557], [7.111, 8.013, -4.557], [4.309, 0.045, -4.557], [4.382, 11.857, -4.557], [4.339, 10.824, -3.038], [4.352, 1.078, -3.038], [2.982, 4.062, -3.038], [5.709, 7.839, -3.038], [2.729, 9.947, -3.038], [5.962, 1.955, -3.038], [5.926, 9.839, -3.038], [2.766, 2.062, -3.038], [2.847, 5.996, -3.038], [5.844, 5.906, -3.038], [5.802, 4.873, -1.519], [2.89, 7.029, -1.519], [7.328, 10.013, -1.519], [1.364, 1.888, -1.519], [4.192, 3.996, -1.519], [4.5, 7.906, -1.519], [1.58, 3.888, -1.519], [7.111, 8.013, -1.519], [4.309, 0.045, -1.519], [4.382, 11.857, -1.519], [4.339, 10.824, 0.0], [4.352, 1.078, 0.0], [2.982, 4.062, 0.0], [5.709, 7.839, 0.0], [2.729, 9.947, 0.0], [5.962, 1.955, 0.0], [5.926, 9.839, 0.0], [2.766, 2.062, 0.0], [2.847, 5.996, 0.0], [5.844, 5.906, 0.0], [5.802, 4.873, 1.519], [2.89, 7.029, 1.519], [7.328, 10.013, 1.519], [1.364, 1.888, 1.519], [4.192, 3.996, 1.519], [4.5, 7.906, 1.519], [1.58, 3.888, 1.519], [7.111, 8.013, 1.519], [4.309, 0.045, 1.519], [4.382, 11.857, 1.519], [4.339, 10.824, 3.038], [4.352, 1.078, 3.038], [2.982, 4.062, 3.038], [5.709, 7.839, 3.038], [2.729, 9.947, 3.038], [5.962, 1.955, 3.038], [5.926, 9.839, 3.038], [2.766, 2.062, 3.038], [2.847, 5.996, 3.038], [5.844, 5.906, 3.038], [5.802, 4.873, 4.557], [2.89, 7.029, 4.557], [7.328, 10.013, 4.557], [1.364, 1.888, 4.557], [4.192, 3.996, 4.557], [4.5, 7.906, 4.557], [1.58, 3.888, 4.557], [7.111, 8.013, 4.557], [4.309, 0.045, 4.557], [4.382, 11.857, 4.557], [4.338, 10.851, 6.106], [4.358, 1.074, 6.093], [2.985, 4.054, 6.068], [5.708, 7.827, 6.052], [2.734, 9.955, 6.066], [5.973, 1.951, 6.092], [5.922, 9.854, 6.074], [2.768, 2.053, 6.088], [2.833, 5.988, 6.073], [5.851, 5.89, 6.085], [7.314, 10.032, 7.554], [1.366, 1.879, 7.627], [4.473, 7.874, 7.536], [2.856, 7.017, 7.598], [5.821, 4.86, 7.616], [7.082, 8.008, 7.561], [4.202, 4.004, 7.576], [1.606, 3.879, 7.606], [4.352, 0.06, 7.626], [4.381, 11.853, 7.65], [5.662, 7.798, 9.015], [3.015, 4.082, 9.08], [2.732, 9.85, 9.057], [2.831, 6.026, 9.15], [5.874, 5.876, 9.148], [5.864, 9.828, 9.089], [4.457, 1.065, 9.195], [2.853, 2.046, 9.15], [4.293, 10.836, 9.218], [6.018, 2.037, 9.189], [7.281, 9.932, 10.47], [4.448, 7.935, 10.509], [4.256, 4.075, 10.554], [7.013, 8.001, 10.532], [1.634, 1.828, 10.66], [7.083, 11.812, 10.596], [2.834, 7.113, 10.659], [5.914, 4.816, 10.698], [1.137, -0.001, 10.67], [1.701, 3.885, 10.643], [5.609, 7.773, 11.985], [8.374, 11.876, 12.021], [3.18, 4.348, 12.059], [7.963, 9.924, 12.281], [5.781, 5.778, 12.296], [2.845, 6.348, 12.337], [2.421, 1.73, 12.376], [5.102, 10.597, 12.856], [5.989, 2.901, 12.966], [2.681, 0.376, 13.917], [7.141, 6.261, 13.977], [6.343, 9.322, 13.978], [1.981, 3.2, 14.011], [3.464, 10.095, 14.107], [4.136, 7.024, 14.179], [4.972, 4.123, 14.226], [5.578, 1.257, 14.25], [2.359, 8.158, 15.02], [7.354, 11.163, 15.057], [3.011, 5.148, 15.076], [3.78, 2.242, 15.137], [6.299, 7.654, 15.665], [1.243, 4.698, 15.708], [1.968, 1.711, 15.736], [5.596, 10.652, 15.731], [4.386, 8.726, 16.496], [3.65, 11.693, 16.515], [5.116, 5.769, 16.538], [5.85, 2.8, 16.569], [7.395, 9.536, 16.746], [2.306, 6.576, 16.769], [3.036, 3.607, 16.793], [3.772, 0.63, 16.78], [6.206, 7.641, 17.568], [1.12, 4.669, 17.603], [5.455, 10.598, 17.573], [1.842, 1.68, 17.599], [4.427, 7.162, 18.296], [5.166, 4.191, 18.319], [3.705, 10.124, 18.284], [5.896, 1.203, 18.308], [2.512, 8.22, 19.132], [3.237, 5.247, 19.142], [7.594, 11.187, 19.128], [3.971, 2.269, 19.142], [6.252, 6.066, 19.342], [1.173, 3.09, 19.358], [5.522, 9.036, 19.331], [1.905, 0.104, 19.337], [4.338, 7.124, 20.159], [5.062, 4.152, 20.173], [3.598, 10.094, 20.157], [5.8, 1.175, 20.168], [2.546, 6.644, 20.897], [3.287, 3.673, 20.899], [7.63, 9.615, 20.883], [4.009, 0.69, 20.889], [6.441, 7.701, 21.714], [1.363, 4.731, 21.724], [5.711, 10.678, 21.697], [2.096, 1.761, 21.719], [4.372, 5.547, 21.925], [5.098, 2.58, 21.928], [3.647, 8.52, 21.914], [2.913, 11.498, 21.914], [2.457, 6.605, 22.761], [3.179, 3.643, 22.772], [7.526, 9.576, 22.737], [3.913, 0.663, 22.749], [6.486, 6.126, 23.487], [1.429, 3.169, 23.482], [5.764, 9.099, 23.453], [2.159, 0.186, 23.458]]}}, {"contact_face": "(021)", "contact_strains_percent": [5.4, -6.8], "area_angstrom2": 69.1, "formula": "B40Ga67O103Ta48", "electron_barrier_eV": 0.08, "hole_barrier_eV": 4.11, "interface_energy_J_per_m2": 1.57, "rough_electron_barriers_at_the_semiconductors_upper_and_lower_faces_from_the_field_in_its_middle_eV": [-0.16, 0.31], "k_mesh": [6, 2, 1], "largest_force_eV_per_angstrom": 0.082, "relaxation_settled": true, "thickest_mixed_layer_angstrom": 0.0, "contact_atoms": 88, "contact_atoms_over_3.6_angstrom_from_the_semiconductors": 57, "structure_from_the_learned_potential": {"lattice_angstrom": [[5.808, 0.0, 0.0], [2.884, 11.902, 0.0], [2.994, 3.815, 41.533]], "species": ["Ta", "Ta", "Ta", "Ta", "Ta", "Ta", "Ta", "Ta", "B", "B", "B", "B", "B", "B", "B", "B", "Ta", "Ta", "Ta", "Ta", "Ta", "Ta", "Ta", "Ta", "O", "O", "O", "O", "O", "O", "O", "Ga", "Ga", "Ga", "Ga", "Ga", "O", "O", "O", "O", "O", "O", "Ga", "Ga", "O", "O", "Ga", "Ga", "O", "O", "Ga", "O", "Ga", "O", "O", "Ga", "O", "O", "O", "O", "Ga", "O", "Ga", "Ga", "Ga", "Ga", "Ga", "Ga", "O", "O", "O", "O", "O", "O", "Ga", "Ga", "Ga", "Ga", "O", "O", "O", "O", "O", "O", "Ga", "Ga", "Ga", "Ga", "O", "O", "O", "O", "O", "O", "Ga", "Ga", "Ga", "Ga", "O", "O", "O", "O", "O", "O", "Ga", "Ga", "Ga", "Ga", "O", "O", "O", "O", "O", "O", "Ga", "Ga", "Ga", "Ga", "O", "O", "O", "O", "O", "O", "Ga", "Ga", "Ga", "Ga", "O", "O", "O", "O", "O", "O", "Ga", "Ga", "Ga", "Ga", "O", "O", "O", "O", "O", "O", "Ga", "Ga", "Ga", "Ga", "O", "O", "O", "O", "O", "O", "Ga", "Ga", "Ga", "O", "O", "O", "O", "O", "Ga", "O", "O", "O", "Ga", "O", "Ga", "Ga", "Ga", "O", "O", "O", "Ga", "Ga", "O", "O", "O", "O", "O", "O", "Ga", "Ga", "O", "Ga", "Ga", "O", "Ga", "Ga", "O", "O", "O", "O", "Ta", "Ta", "Ta", "Ta", "Ta", "Ta", "Ta", "Ta", "B", "B", "B", "B", "B", "B", "B", "B", "Ta", "Ta", "Ta", "Ta", "Ta", "Ta", "Ta", "Ta", "B", "B", "B", "B", "B", "B", "B", "B", "Ta", "Ta", "Ta", "Ta", "Ta", "Ta", "Ta", "Ta", "B", "B", "B", "B", "B", "B", "B", "B", "Ta", "Ta", "Ta", "Ta", "Ta", "Ta", "Ta", "Ta", "B", "B", "B", "B", "B", "B", "B", "B"], "cartesian_positions_angstrom": [[3.061, 8.012, -17.066], [3.793, 11.006, -17.045], [2.366, 5.037, -17.02], [1.64, 2.073, -16.988], [6.788, 10.184, -16.797], [6.091, 7.227, -16.783], [5.373, 4.24, -16.757], [4.642, 1.265, -16.754], [4.847, 9.136, -16.004], [4.174, 6.162, -15.979], [3.45, 3.164, -15.913], [2.718, 0.192, -15.894], [3.051, 9.591, -15.448], [2.364, 6.633, -15.364], [0.946, 0.663, -15.343], [1.636, 3.687, -15.293], [7.684, 11.451, -14.479], [6.248, 5.579, -14.428], [5.611, 2.536, -14.325], [7.077, 8.545, -14.312], [4.062, 7.782, -14.262], [3.448, 4.82, -14.25], [4.798, 10.652, -14.234], [2.64, 1.863, -14.129], [5.233, 4.259, -13.257], [6.484, 10.255, -13.2], [4.41, 1.19, -13.151], [3.299, 10.905, -12.956], [2.714, 8.205, -12.935], [1.041, 1.886, -12.544], [2.999, 5.673, -12.327], [5.848, 7.164, -12.037], [3.097, 3.779, -11.913], [5.811, 0.41, -11.893], [2.925, 7.012, -11.0], [5.869, 5.014, -10.846], [7.139, 8.083, -10.768], [4.56, 7.854, -10.756], [7.332, 11.828, -10.69], [1.446, 0.138, -10.642], [1.645, 3.844, -10.603], [4.351, 3.894, -10.531], [7.251, 9.946, -10.445], [1.46, 1.996, -10.37], [2.87, 6.065, -9.306], [5.84, 9.831, -9.197], [4.306, 10.885, -9.183], [4.386, 1.023, -9.136], [5.864, 5.886, -9.133], [2.756, 9.904, -9.105], [5.621, 7.778, -9.1], [2.861, 2.063, -9.087], [3.091, 4.166, -9.053], [5.947, 1.977, -9.043], [7.084, 8.031, -7.677], [2.856, 7.024, -7.702], [4.391, 11.854, -7.619], [4.318, 0.008, -7.61], [1.628, 3.888, -7.629], [4.464, 7.917, -7.607], [5.848, 4.872, -7.611], [4.224, 4.024, -7.556], [7.346, 9.983, -7.526], [1.389, 1.891, -7.509], [4.353, 10.825, -6.073], [4.351, 1.067, -6.072], [2.99, 4.104, -6.044], [5.687, 7.818, -6.056], [2.752, 9.928, -6.072], [5.95, 1.965, -6.077], [5.93, 9.826, -6.109], [2.774, 2.061, -6.093], [2.836, 6.033, -6.134], [5.866, 5.905, -6.09], [5.802, 4.873, -4.557], [2.89, 7.029, -4.557], [7.328, 10.013, -4.557], [1.364, 1.888, -4.557], [4.192, 3.996, -4.557], [4.5, 7.906, -4.557], [1.58, 3.888, -4.557], [7.111, 8.013, -4.557], [4.309, 0.045, -4.557], [4.382, 11.857, -4.557], [4.339, 10.824, -3.038], [4.352, 1.078, -3.038], [2.982, 4.062, -3.038], [5.709, 7.839, -3.038], [2.729, 9.947, -3.038], [5.962, 1.955, -3.038], [5.926, 9.839, -3.038], [2.766, 2.062, -3.038], [2.847, 5.996, -3.038], [5.844, 5.906, -3.038], [5.802, 4.873, -1.519], [2.89, 7.029, -1.519], [7.328, 10.013, -1.519], [1.364, 1.888, -1.519], [4.192, 3.996, -1.519], [4.5, 7.906, -1.519], [1.58, 3.888, -1.519], [7.111, 8.013, -1.519], [4.309, 0.045, -1.519], [4.382, 11.857, -1.519], [4.339, 10.824, 0.0], [4.352, 1.078, 0.0], [2.982, 4.062, 0.0], [5.709, 7.839, 0.0], [2.729, 9.947, 0.0], [5.962, 1.955, 0.0], [5.926, 9.839, 0.0], [2.766, 2.062, 0.0], [2.847, 5.996, 0.0], [5.844, 5.906, 0.0], [5.802, 4.873, 1.519], [2.89, 7.029, 1.519], [7.328, 10.013, 1.519], [1.364, 1.888, 1.519], [4.192, 3.996, 1.519], [4.5, 7.906, 1.519], [1.58, 3.888, 1.519], [7.111, 8.013, 1.519], [4.309, 0.045, 1.519], [4.382, 11.857, 1.519], [4.339, 10.824, 3.038], [4.352, 1.078, 3.038], [2.982, 4.062, 3.038], [5.709, 7.839, 3.038], [2.729, 9.947, 3.038], [5.962, 1.955, 3.038], [5.926, 9.839, 3.038], [2.766, 2.062, 3.038], [2.847, 5.996, 3.038], [5.844, 5.906, 3.038], [5.802, 4.873, 4.557], [2.89, 7.029, 4.557], [7.328, 10.013, 4.557], [1.364, 1.888, 4.557], [4.192, 3.996, 4.557], [4.5, 7.906, 4.557], [1.58, 3.888, 4.557], [7.111, 8.013, 4.557], [4.309, 0.045, 4.557], [4.382, 11.857, 4.557], [4.342, 10.817, 6.061], [4.344, 1.069, 6.063], [2.99, 4.1, 6.047], [5.704, 7.81, 6.044], [2.746, 9.909, 6.078], [5.944, 1.974, 6.082], [5.921, 9.817, 6.116], [2.773, 2.084, 6.095], [2.839, 6.02, 6.112], [5.85, 5.89, 6.116], [1.377, 1.9, 7.51], [7.333, 9.975, 7.544], [2.882, 7.035, 7.646], [4.327, 0.006, 7.588], [7.092, 7.985, 7.637], [1.567, 3.926, 7.65], [4.51, 7.868, 7.624], [4.171, 4.084, 7.634], [5.8, 4.92, 7.682], [4.398, 11.847, 7.61], [2.82, 2.1, 8.982], [2.813, 9.818, 9.041], [2.946, 4.169, 9.08], [5.936, 1.98, 9.085], [5.709, 7.788, 9.098], [4.362, 1.046, 9.092], [4.395, 10.754, 9.091], [5.963, 9.776, 9.18], [2.761, 6.086, 9.248], [5.811, 5.874, 9.306], [1.504, 1.81, 10.342], [7.513, 9.969, 10.528], [7.161, 11.831, 10.573], [4.246, 11.821, 10.584], [1.386, 3.83, 10.682], [4.518, 7.836, 10.706], [3.964, 4.226, 10.744], [7.082, 8.057, 10.748], [2.866, 7.02, 10.851], [5.665, 4.858, 10.891], [2.768, 1.938, 11.67], [2.699, 3.805, 12.127], [5.694, 7.916, 12.133], [2.721, 9.906, 12.171], [4.022, 0.744, 12.232], [3.746, 11.515, 12.342], [2.762, 6.381, 12.593], [5.78, 5.449, 12.754], [5.13, 2.691, 13.15], [5.931, 10.268, 13.17], [7.096, 6.71, 14.168], [7.804, 9.784, 14.174], [4.086, 6.045, 14.205], [6.404, 3.849, 14.25], [5.631, 0.941, 14.295], [4.99, 8.957, 14.489], [5.641, 11.897, 14.493], [3.526, 3.105, 14.511], [3.011, 7.923, 15.254], [3.741, 10.859, 15.314], [1.667, 1.974, 15.328], [2.372, 4.963, 15.363], [7.072, 8.373, 15.886], [7.783, 11.362, 15.934], [6.422, 5.412, 15.978], [5.679, 2.472, 16.032], [5.154, 7.3, 16.758], [4.456, 4.379, 16.778], [5.878, 10.285, 16.784], [3.718, 1.385, 16.798], [3.053, 9.484, 17.011], [2.37, 6.54, 17.021], [0.912, 0.562, 17.031], [1.661, 3.563, 17.054], [6.946, 8.42, 17.828], [7.683, 11.403, 17.838], [5.536, 2.494, 17.853], [6.272, 5.463, 17.843], [5.206, 8.89, 18.536], [5.922, 11.878, 18.541], [3.768, 2.969, 18.544], [4.489, 5.938, 18.549], [3.292, 7.834, 19.377], [4.01, 10.802, 19.371], [1.854, 1.886, 19.379], [2.58, 4.87, 19.386], [7.018, 10.001, 19.584], [4.857, 1.082, 19.584], [5.586, 4.067, 19.59], [6.303, 7.033, 19.588], [5.104, 8.934, 20.41], [2.943, 0.008, 20.407], [3.671, 2.994, 20.413], [4.39, 5.969, 20.418], [3.324, 9.413, 21.121], [1.158, 0.49, 21.111], [1.884, 3.475, 21.121], [2.608, 6.446, 21.13], [7.221, 8.342, 21.956], [7.94, 11.318, 21.941], [5.778, 2.402, 21.941], [6.501, 5.378, 21.961], [5.136, 10.516, 22.144], [2.974, 1.596, 22.14], [3.701, 4.578, 22.161], [4.421, 7.545, 22.164], [3.229, 9.451, 22.997], [1.066, 0.522, 22.975], [1.788, 3.504, 22.993], [2.512, 6.474, 23.01], [7.289, 9.919, 23.695], [5.095, 0.998, 23.672], [5.83, 3.98, 23.704], [6.556, 6.945, 23.72]]}, "structure_relaxed_in_r2scan": {"lattice_angstrom": [[5.808, 0.0, 0.0], [2.884, 11.902, 0.0], [2.99, 3.869, 41.526]], "species": ["Ta", "Ta", "Ta", "Ta", "Ta", "Ta", "Ta", "Ta", "B", "B", "B", "B", "B", "B", "B", "B", "Ta", "Ta", "Ta", "Ta", "Ta", "Ta", "Ta", "Ta", "O", "O", "O", "O", "O", "O", "O", "Ga", "Ga", "Ga", "Ga", "Ga", "O", "O", "O", "O", "O", "O", "Ga", "Ga", "O", "O", "Ga", "Ga", "O", "O", "Ga", "O", "Ga", "O", "O", "Ga", "O", "O", "O", "O", "Ga", "O", "Ga", "Ga", "Ga", "Ga", "Ga", "Ga", "O", "O", "O", "O", "O", "O", "Ga", "Ga", "Ga", "Ga", "O", "O", "O", "O", "O", "O", "Ga", "Ga", "Ga", "Ga", "O", "O", "O", "O", "O", "O", "Ga", "Ga", "Ga", "Ga", "O", "O", "O", "O", "O", "O", "Ga", "Ga", "Ga", "Ga", "O", "O", "O", "O", "O", "O", "Ga", "Ga", "Ga", "Ga", "O", "O", "O", "O", "O", "O", "Ga", "Ga", "Ga", "Ga", "O", "O", "O", "O", "O", "O", "Ga", "Ga", "Ga", "Ga", "O", "O", "O", "O", "O", "O", "Ga", "Ga", "Ga", "Ga", "O", "O", "O", "O", "O", "O", "Ga", "Ga", "Ga", "O", "O", "O", "O", "O", "Ga", "O", "O", "O", "Ga", "O", "Ga", "Ga", "Ga", "O", "O", "O", "Ga", "Ga", "O", "O", "O", "O", "O", "O", "Ga", "Ga", "O", "Ga", "Ga", "O", "Ga", "Ga", "O", "O", "O", "O", "Ta", "Ta", "Ta", "Ta", "Ta", "Ta", "Ta", "Ta", "B", "B", "B", "B", "B", "B", "B", "B", "Ta", "Ta", "Ta", "Ta", "Ta", "Ta", "Ta", "Ta", "B", "B", "B", "B", "B", "B", "B", "B", "Ta", "Ta", "Ta", "Ta", "Ta", "Ta", "Ta", "Ta", "B", "B", "B", "B", "B", "B", "B", "B", "Ta", "Ta", "Ta", "Ta", "Ta", "Ta", "Ta", "Ta", "B", "B", "B", "B", "B", "B", "B", "B"], "cartesian_positions_angstrom": [[3.069, 7.994, -17.034], [3.791, 10.978, -17.004], [2.372, 5.013, -16.991], [1.642, 2.052, -16.963], [6.792, 10.138, -16.767], [6.095, 7.188, -16.77], [5.378, 4.199, -16.726], [4.646, 1.228, -16.724], [4.856, 9.103, -15.992], [4.169, 6.14, -15.988], [3.449, 3.143, -15.899], [2.716, 0.168, -15.893], [3.071, 9.556, -15.378], [2.343, 6.602, -15.309], [0.938, 0.646, -15.286], [1.673, 3.649, -15.26], [7.689, 11.407, -14.443], [6.236, 5.524, -14.449], [5.589, 2.518, -14.304], [7.061, 8.529, -14.307], [4.075, 7.733, -14.248], [3.477, 4.811, -14.238], [4.82, 10.636, -14.21], [2.658, 1.826, -14.119], [5.31, 4.203, -13.184], [6.509, 10.234, -13.089], [4.463, 1.154, -13.107], [3.34, 10.885, -12.909], [2.731, 8.149, -12.857], [1.073, 1.882, -12.476], [3.065, 5.638, -12.302], [5.783, 7.208, -12.016], [3.162, 3.756, -11.904], [5.824, 0.394, -11.875], [2.885, 7.078, -11.082], [5.895, 5.04, -10.833], [7.092, 8.094, -10.699], [4.515, 7.879, -10.698], [7.328, 11.846, -10.662], [1.446, 0.136, -10.599], [1.679, 3.87, -10.563], [4.398, 3.888, -10.488], [7.215, 9.97, -10.491], [1.458, 2.013, -10.407], [2.866, 6.085, -9.311], [5.85, 9.853, -9.15], [4.291, 10.881, -9.178], [4.385, 1.046, -9.143], [5.874, 5.909, -9.096], [2.728, 9.917, -9.109], [5.615, 7.793, -9.116], [2.845, 2.068, -9.066], [3.095, 4.195, -9.085], [5.957, 1.986, -9.036], [7.08, 8.034, -7.623], [2.853, 7.025, -7.722], [4.378, 11.858, -7.604], [4.315, 0.023, -7.607], [1.622, 3.897, -7.584], [4.462, 7.919, -7.593], [5.843, 4.883, -7.608], [4.213, 4.042, -7.552], [7.336, 9.993, -7.556], [1.395, 1.897, -7.534], [4.346, 10.826, -6.086], [4.354, 1.068, -6.087], [2.984, 4.106, -6.072], [5.69, 7.826, -6.088], [2.737, 9.948, -6.062], [5.958, 1.957, -6.061], [5.928, 9.838, -6.077], [2.774, 2.059, -6.065], [2.838, 6.038, -6.124], [5.854, 5.908, -6.068], [5.802, 4.873, -4.557], [2.89, 7.029, -4.557], [7.328, 10.013, -4.557], [1.364, 1.888, -4.557], [4.192, 3.996, -4.557], [4.5, 7.906, -4.557], [1.58, 3.888, -4.557], [7.111, 8.013, -4.557], [4.309, 0.045, -4.557], [4.382, 11.857, -4.557], [4.339, 10.824, -3.038], [4.352, 1.078, -3.038], [2.982, 4.062, -3.038], [5.709, 7.839, -3.038], [2.729, 9.947, -3.038], [5.962, 1.955, -3.038], [5.926, 9.839, -3.038], [2.766, 2.062, -3.038], [2.847, 5.996, -3.038], [5.844, 5.906, -3.038], [5.802, 4.873, -1.519], [2.89, 7.029, -1.519], [7.328, 10.013, -1.519], [1.364, 1.888, -1.519], [4.192, 3.996, -1.519], [4.5, 7.906, -1.519], [1.58, 3.888, -1.519], [7.111, 8.013, -1.519], [4.309, 0.045, -1.519], [4.382, 11.857, -1.519], [4.339, 10.824, 0.0], [4.352, 1.078, 0.0], [2.982, 4.062, 0.0], [5.709, 7.839, 0.0], [2.729, 9.947, 0.0], [5.962, 1.955, 0.0], [5.926, 9.839, 0.0], [2.766, 2.062, 0.0], [2.847, 5.996, 0.0], [5.844, 5.906, 0.0], [5.802, 4.873, 1.519], [2.89, 7.029, 1.519], [7.328, 10.013, 1.519], [1.364, 1.888, 1.519], [4.192, 3.996, 1.519], [4.5, 7.906, 1.519], [1.58, 3.888, 1.519], [7.111, 8.013, 1.519], [4.309, 0.045, 1.519], [4.382, 11.857, 1.519], [4.339, 10.824, 3.038], [4.352, 1.078, 3.038], [2.982, 4.062, 3.038], [5.709, 7.839, 3.038], [2.729, 9.947, 3.038], [5.962, 1.955, 3.038], [5.926, 9.839, 3.038], [2.766, 2.062, 3.038], [2.847, 5.996, 3.038], [5.844, 5.906, 3.038], [5.802, 4.873, 4.557], [2.89, 7.029, 4.557], [7.328, 10.013, 4.557], [1.364, 1.888, 4.557], [4.192, 3.996, 4.557], [4.5, 7.906, 4.557], [1.58, 3.888, 4.557], [7.111, 8.013, 4.557], [4.309, 0.045, 4.557], [4.382, 11.857, 4.557], [4.339, 10.811, 6.07], [4.341, 1.066, 6.077], [2.985, 4.097, 6.075], [5.708, 7.809, 6.072], [2.737, 9.919, 6.061], [5.946, 1.961, 6.063], [5.922, 9.819, 6.079], [2.767, 2.077, 6.063], [2.842, 6.019, 6.1], [5.843, 5.885, 6.104], [1.368, 1.892, 7.524], [7.328, 9.969, 7.564], [2.888, 7.023, 7.659], [4.328, 0.002, 7.575], [7.098, 7.973, 7.597], [1.565, 3.925, 7.611], [4.519, 7.847, 7.615], [4.162, 4.085, 7.625], [5.794, 4.917, 7.687], [4.394, 11.839, 7.593], [2.801, 2.078, 8.942], [2.814, 9.82, 9.023], [2.934, 4.156, 9.105], [5.935, 1.949, 9.065], [5.716, 7.786, 9.125], [4.349, 1.028, 9.105], [4.399, 10.753, 9.096], [5.966, 9.771, 9.116], [2.77, 6.078, 9.244], [5.821, 5.868, 9.282], [1.505, 1.797, 10.356], [7.542, 9.953, 10.55], [7.139, 11.794, 10.541], [4.25, 11.812, 10.569], [1.414, 3.817, 10.629], [4.52, 7.841, 10.676], [4.002, 4.192, 10.7], [7.091, 8.047, 10.702], [2.878, 7.021, 10.869], [5.69, 4.842, 10.887], [2.821, 1.928, 11.622], [2.746, 3.782, 12.12], [5.674, 7.903, 12.158], [2.723, 9.891, 12.177], [4.087, 0.737, 12.228], [3.82, 11.478, 12.383], [2.804, 6.372, 12.593], [5.805, 5.488, 12.694], [5.186, 2.704, 13.082], [5.855, 10.293, 13.091], [7.163, 6.716, 14.18], [7.762, 9.778, 14.194], [4.163, 6.034, 14.243], [6.368, 3.873, 14.282], [5.651, 0.96, 14.299], [5.04, 8.942, 14.496], [5.659, 11.913, 14.5], [3.582, 3.066, 14.504], [3.046, 7.934, 15.223], [3.722, 10.862, 15.292], [1.664, 1.986, 15.319], [2.427, 4.958, 15.316], [7.094, 8.378, 15.923], [7.794, 11.362, 15.931], [6.379, 5.436, 15.986], [5.656, 2.48, 16.016], [5.161, 7.322, 16.779], [4.443, 4.398, 16.784], [5.877, 10.303, 16.78], [3.718, 1.401, 16.795], [3.056, 9.482, 17.002], [2.367, 6.54, 17.006], [0.912, 0.565, 17.02], [1.656, 3.576, 17.029], [6.954, 8.432, 17.827], [7.678, 11.415, 17.827], [5.531, 2.507, 17.845], [6.276, 5.471, 17.835], [5.203, 8.907, 18.55], [5.926, 11.894, 18.548], [3.757, 2.982, 18.558], [4.474, 5.952, 18.566], [3.28, 7.858, 19.387], [4.007, 10.831, 19.373], [1.845, 1.916, 19.382], [2.565, 4.893, 19.389], [7.013, 10.004, 19.589], [4.86, 1.089, 19.589], [5.578, 4.074, 19.59], [6.293, 7.041, 19.592], [5.098, 8.949, 20.412], [2.939, 0.027, 20.406], [3.661, 3.014, 20.409], [4.382, 5.983, 20.421], [3.32, 9.434, 21.137], [1.151, 0.51, 21.128], [1.868, 3.492, 21.145], [2.594, 6.464, 21.148], [7.216, 8.371, 21.967], [7.935, 11.348, 21.948], [5.77, 2.427, 21.956], [6.489, 5.405, 21.97], [5.135, 10.526, 22.151], [2.968, 1.607, 22.155], [3.693, 4.585, 22.176], [4.412, 7.554, 22.174], [3.223, 9.473, 22.998], [1.053, 0.542, 22.977], [1.776, 3.523, 23.008], [2.499, 6.493, 23.014], [7.28, 9.94, 23.712], [5.096, 1.02, 23.699], [5.824, 4.002, 23.731], [6.552, 6.966, 23.746]]}}], "notes_on_the_results": {"notes": ["at electron barriers under 0.31 eV the Fermi level is inside r²SCAN's own conduction band, whose electrons may hold the barrier up", "the search could add or remove atoms at the chemical potentials given, as if from a reservoir, and the interface energy includes what that gained; had the two crystals been their only source, with pure elements left over, the same cells would give 2.83 J/m², or less if those elements reacted in turn", "the valence edge is the highest level on the k-mesh, without spin–orbit coupling, so the gap and the hole barrier may be a little over this method's converged values"]}, "run_times": ["structure search with the learned potential PET-MAD, 2 runs (246 to 258 atoms): 941 to 981 s each on 16 vCPUs (AMD EPYC).", "r²SCAN relaxation, 2 runs (246 to 258 atoms): 536 to 777 s each on 16 vCPUs (Intel Xeon).", "r²SCAN single point (246 atoms): 2,462 s on 16 vCPUs (Intel Xeon).", "r²SCAN single point (258 atoms): 224 s on 60 vCPUs (Intel Xeon)."]}